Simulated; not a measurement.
{"formula": "Mg30CdZnO32", "space_group": "P4/mmm", "property": "large polarons", "method": {"name": "r²SCAN, by Fröhlich's model and Feynman's solution of it, from the band masses, the Born charges and the vibrations at Γ", "program": "dft", "known_error": "In our tests on six simple semiconductors and halides, the electrons' coupling lay within 20% of the value that follows from measurements in five (listed by Devreese, arXiv:cond-mat/0004497) and was half of it in CuCl (whose measured phonon we took from memory), and holes, edges of d or f bands and compounds of Pb, Bi or Po weren't tested."}, "notes": ["Masses are in electron masses, at the polar phonons' energy from each band edge, and α is the Fröhlich coupling. The model leaves out short-range forces, which can trap a carrier whatever its α.", "The remaining notes are on the crystal's structure and ground state.", "The gap in r²SCAN is typically 20 to 30% too narrow, by our tests."], "structure": {"cell": {"a": 8.461, "c": 8.45}, "sites": [["Mg", "1a", 0, 0, 0], ["Mg", "1b", 0, 0, 0.5], ["Mg", "2e", 0, 0.5, 0.5], ["Mg", "2f", 0, 0.5, 0], ["Mg", "4j", 0.2477, 0.2477, 0], ["Mg", "4k", 0.2499, 0.2499, 0.5], ["Mg", "8s", 0.2498, 0, 0.2503], ["Mg", "8t", 0.2473, 0.5, 0.2526], ["Cd", "1c", 0.5, 0.5, 0], ["Zn", "1d", 0.5, 0.5, 0.5], ["O", "2g", 0, 0, 0.2503], ["O", "2h", 0.5, 0.5, 0.2629], ["O", "4i", 0, 0.5, 0.2514], ["O", "4l", 0.2481, 0, 0], ["O", "4m", 0.2491, 0, 0.5], ["O", "4n", 0.2368, 0.5, 0], ["O", "4o", 0.2441, 0.5, 0.5], ["O", "8r", 0.2505, 0.2505, 0.2498]], "relaxed_in": "r²SCAN", "starting_structure": "a calculated one from the Materials Project"}, "values": {"electron_frohlich_coupling": 1.79, "electron_polaron_binding_meV": 157, "electron_polaron_mass_m_e": 0.56, "hole_frohlich_coupling": 4.83, "hole_polaron_binding_meV": 442, "hole_polaron_mass_m_e": null, "mean_longitudinal_polar_phonon_meV": 85}, "ground_state": {"method": "r²SCAN", "program": "dft", "energy_above_hull_meV_per_atom": 17, "magnetic_order": "none"}, "notes_on_the_results": {"notes": ["ε∞ is 3.11 and ε₀ is 10.6, and 1/ε∞ − 1/ε₀, as a mean over directions, is 0.227. The longitudinal polar modes that screen most lie at about 88 meV.", "Electrons: the conductivity mass is 0.40, and α uses ⟨√m⟩² = 0.39. Summed over the polar modes, α is 1.79, and with a mean phonon of 85 meV the length √(ħ/2mω) is 10.7 Å. The polaron is bound by 157 meV, and its mass is 0.56.", "Holes: the conductivity mass is 1.8, and α uses ⟨√m⟩² = 2.8. Summed over the polar modes, α is 4.83, and with a mean phonon of 85 meV the length √(ħ/2mω) is 4.0 Å. The polaron is bound by 442 meV, and its mass is 15. With the band's anisotropy, the coupling adds to the polaron's mass, to first order, as α = 8.06 would in a round band. By direction and band, the masses run from about 0.57 to 15 or more, so one mass stands for them only roughly. The polaron's mass counts as no value, since at so strong a coupling it rises steeply with any error in α, and the carrier may trap itself. Many carriers would lie further from the edge than the band was followed, so the conductivity mass and the polaron's mass are rough.", "Each band within 0.12 eV of an edge is calculated out to 0.4 Å⁻¹ from it, and interpolated smoothly between the calculated directions. The conductivity mass is from the carriers' mean squared speed in those bands, by Boltzmann's weights. Their kT is set to two fifths of the phonons' energy, so that a parabolic band's current would be carried at that energy.", "For the coupling and the range of masses, a band is taken as a parabola in each direction, which understates α and the polaron's mass where it flattens further out. Where it doesn't reach the phonons' energy, the parabola is fitted where it comes nearest to that, and is rough. In the coupling, a split-off band counts by its Boltzmann factor at 300 K, or is left out if it's over 0.04 eV away and flat in some direction. A polaron's mass is the conductivity mass times the factor that Feynman's whole solution gives for the ellipsoid that best fits its band."]}, "run_times": {"this_property": ["r²SCAN DFPT Γ-point phonons, permittivity and Born charges with their ground state (64 atoms, 3×3×3 k-mesh, further k-points of its own for the field's response): 4.8 min on 16 vCPUs (AMD EPYC).", "r²SCAN single point with band energies (64 atoms, 3×3×3 k-mesh, bands at 49 k-points): 41 s on 16 vCPUs (AMD EPYC).", "Together these used 88 vCPU-minutes."]}}